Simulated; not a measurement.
{"formula": "Ba6Ni5O15", "space_group": "R32", "property": "piezoelectric response", "method": {"name": "PBEsol+U (U = 6.2 eV on Ni), from the Berry phases and stresses of strained cells, the Born charges and the vibrations at Γ, at 0 K, in its magnetic order", "program": "dft", "known_error": "In our tests of r²SCAN on three crystals like wurtzite, d₃₃ was 2 to 20% from the measured one, and a soft crystal's coefficients, or those whose electrons' and atoms' parts largely cancel, can be much further off; none of those tests was in PBEsol+U."}, "notes": ["The coefficients are the independent ones of one domain, in Voigt's notation, with x along a and y in the plane of a and b. e is for a held strain, and d for a free crystal.", "The remaining notes are on the crystal's structure and ground state.", "In our tests on oxides of divalent Mn or Ni, the gap in r²SCAN with a U was mostly too narrow, by up to 1.8 eV.", "r²SCAN+U can choose the wrong magnetic order, or give one to a crystal that really has none."], "caution": "The crystal's structure or ground state is in some doubt; see the notes after the results.", "values": {"largest_longitudinal_e_C_per_m2": 0.22, "largest_longitudinal_d_pC_per_N": 2.4, "largest_shear_d_pC_per_N": 4.8, "size_of_hydrostatic_d_pC_per_N": 0.0, "largest_longitudinal_g_mV_m_per_N": 16.4, "largest_thickness_coupling_k2_percent": 0.2, "largest_shear_thickness_coupling_k2_percent": 0.7, "largest_clamped_film_e31f_C_per_m2": 0.33, "largest_harvesting_figure_GPa": 0.8, "e_C_per_m2": {"e11": 0.22, "e14": 0.04}, "d_pC_per_N": {"d11": 2.4, "d14": 1.3}, "elastic_constants_GPa": {"C11": 171, "C12": 75.8, "C13": 59.8, "C33": 252, "C44": 38.4, "C14": -2.0}}, "structure": {"cell": {"a": 9.937, "c": 12.726}, "sites": [["Ba", "9d", 0.6487, 0, 0], ["Ba", "9e", 0.3356, 0, 0.5], ["Ni", "3a", 0, 0, 0], ["Ni", "6c", 0, 0, 0.2099], ["Ni", "6c", 0, 0, 0.4049], ["O", "9e", 0.8564, 0, 0.5], ["O", "18f", 0.0076, 0.1499, 0.6865], ["O", "18f", 0.014, 0.8596, 0.1239]], "relaxed_in": "r²SCAN+U (U = 2.4 eV on Ni)", "starting_structure": "a calculated one from the Materials Project"}, "ground_state": {"method": "r²SCAN+U", "program": "dft", "energy_above_hull_meV_per_atom": 0, "magnetic_order": "ferromagnetic", "kind_of_order_is_decided_in_this_method": false}, "notes_on_the_results": {"notes": ["Perturbation theory here doesn't take r²SCAN+U with spin, so the crystal was relaxed again in PBEsol+U, with a U of 6.2 eV on Ni. These results are for that crystal, and the structure that is given is the one from which it began. The new cell is 2.4% smaller, and its gap on the k-mesh is 1.23 eV. Part of any difference from a crystal whose values are in another functional is then the functional's.", "The longitudinal e is largest in size along a, at +0.22 C/m². Of that, +0.02 comes from the electrons with the atoms held, and +0.20 from the atoms' shifts.", "A plate's most nearly longitudinal thickness vibration has a coupling k² of up to 0.2%, with the plate's normal along a. Along it, the static permittivity with the cell held is 16.3, and the stiffness against stretching is 171 GPa. A shear thickness vibration's k² is up to 0.7%, with the normal along (x, y, z) = (0.00, 1.00, 0.09).", "In a film that its substrate holds in the plane, the transverse coefficient e₃₁,f, which is the charge on its faces for a stretch in the plane, is up to 0.33 C/m² in size, with the film's normal along a. The harvesting figure e₃₁,f²/ε is up to 0.8 GPa, with the normal along a, where the film's relative permittivity is 16.3.", "In size, the largest longitudinal d is 2.4 pC/N, along a. The largest voltage coefficient g of a plate with electrodes on its faces, which is d over the free crystal's permittivity, both along its normal, is 16.4 mV m/N, along a. The largest shear coefficient of any cut is 4.8 pC/N in size, with the field along (x, y, z) = (0.00, 0.99, 0.13), and the shear in a plane that contains the field. The crystal isn't polar, so an equal pressure on all sides gives no polarisation.", "The remaining notes are on the crystal's structure and ground state.", "The magnetic order is undecided, since the lowest states are too close to rank with confidence. The spins lie 7.1 Å or more apart and hardly couple, so they would be paramagnetic at all but the lowest temperatures."]}, "run_times": {"this_property": ["PBEsol+U single point, 2 runs (26 atoms, spin-polarised): 1.9 min (32 k-points) and 2.5 min (108 k-points) on 4 vCPUs (Intel Xeon).", "PBEsol+U relaxation (26 atoms, 32 k-points, spin-polarised, 8 steps): 4.9 min on 16 vCPUs (Intel Xeon).", "PBEsol+U single point with band energies, 3 runs (26 atoms, 108 k-points, spin-polarised): from 36 s (bands at 26 k-points) to 2.2 min (bands at 43 k-points) on 16 vCPUs, summing to 4.8 min.", "PBEsol+U DFPT Γ-point phonons, permittivity and Born charges with their ground state (26 atoms, 80 k-points, 96-point k-mesh for the field's response in a reduced basis, spin-polarised): 52 min on 16 vCPUs (AMD EPYC).", "PBEsol+U single point with Berry-phase polarisation, 5 runs (26 atoms, 5×5×5 k-mesh, spin-polarised): 70 s to 5.0 min each on 16 vCPUs, summing to 17 min.", "Together these used 21 vCPU-hours."]}}